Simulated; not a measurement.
{"formula": "Mo3Al", "space_group": "Pm-3n", "property": "relaxed structure and ground state", "method": {"name": "rVV10", "program": "VASP 6.6.1", "in_general": "The crystal is relaxed with density functional theory in VASP, a plane-wave PAW code, using rVV10, a nonlocal van der Waals functional, with spin. DFT starts from a learned potential's guess (PET-MAD or PET-OMat) where that lies near the starting structure, and from the starting structure too where the guess goes far. A few collinear magnetic orders are tried wherever a moment survives, and the relaxation keeps the starting symmetry unless such an order lowers it. All this is at 0 K, for perfectly ordered crystals, without zero-point energy, spin–orbit coupling or a Hubbard U. VASP gives the energies, forces and stresses, and our own optimiser moves the atoms and the cell, with the stress corrected for the finite cutoff."}, "values": {"volume_Å3_per_atom": 15.64, "density_g_per_cm3": 8.36, "formation_energy_eV_per_atom": -0.224, "band_gap_eV": 0.0, "magnetic_order": "none"}, "structure": {"cell": {"a": 5.001}, "sites": [["Mo", "6c", 0.25, 0, 0.5], ["Al", "2a", 0, 0, 0]], "relaxed_in": "rVV10", "starting_structure": "a calculated one from the Materials Project", "before_relaxation": {"space_group": "Pm-3n", "cell": {"a": 4.951}, "sites": [["Mo", "6c", 0.25, 0, 0.5], ["Al", "2a", 0, 0, 0]]}}, "notes_on_the_results": {"notes": ["Relaxed Mo₃Al: space group Pm-3n, 8 atoms in the primitive cell, 15.64 Å³ per atom, 8.36 g/cm³", "Neighbours: Mo has 10 Mo (2 at 2.50 and 8 at 3.06 Å) and 4 Al at 2.80 Å. Al has 12 Mo at 2.80 Å [icosahedron].", "Formation energy: −0.224 eV per atom, from bcc Mo (space group Im-3m) and fcc Al (space group Fm-3m).", "Magnetism: no moments. No lower state came from starting with parallel spins.", "Band gap (rVV10): none, so it is a metal. The density of states at the Fermi level, averaged over about 0.1 eV, is 0.47 per eV per atom."]}, "run_times": {"this_calculation": ["VASP, rVV10 single point, 4 runs (8 atoms): from 18 s (256 k-points, light settings) to 39 s (500 k-points) on 16 vCPUs, summing to 2.0 min.", "The learned potential PET-OMat, finite-difference Hessian to precondition DFT's relaxation (8 atoms): 9 s on 4 vCPUs (Intel Xeon).", "VASP, rVV10 relaxation (8 atoms, 256 k-points, 3 steps): 74 s on 16 vCPUs (AMD EPYC).", "VASP, rVV10 single point with band energies (8 atoms, 500 k-points, bands at 44 k-points): 49 s on 16 vCPUs (AMD EPYC).", "Together these used 66 vCPU-minutes."]}}